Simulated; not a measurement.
{"material": "amorphous Si₆₈H₁₈N₁₄ at 2.015 g/cm³", "family": "covalent amorphous films", "design": {"base": "Si", "second": "H", "second_percent": 18, "third": "N", "third_percent": 14, "fourth": null, "fourth_percent": 0, "packing": 85}, "nominal_atomic_percent": {"H": 18.0, "N": 14.0, "Si": 68.0}, "method": "One cell of this glass, which learned potentials quenched from the melt and DFT then relaxed. One cell's values scatter about the glass's. Springs hindered gas molecules from forming while it was hot, and where there is Si they also hinder any O from bonding to C or H. The density is an input. So fast a quench leaves far more dangling bonds than a real film has, and the composition may really crystallise or unmix. VASP then calculated the cells in r²SCAN+rVV10 at one k-point, without spin. A cell counts as relaxed if no force is over 0.15 eV/Å. A learned potential proposes how the ions follow a strain or a field, and directions in which it slides are pinned. That can leave one cell's modulus a fifth too high. The moduli are Voigt's averages, an upper bound. Neighbours are counted within 0.4 Å of the sum of their covalent radii but not across four-membered rings, and their means are over the atoms other than hydrogen. The mean bond length averages each kind of bond's median, and leaves out bonds to hydrogen. The formation energy is from the elements' crystals and molecules, whose runs had their own cutoff and k-meshes, with no correction. The electrons' responses are plain r²SCAN's. The spectrum is of independent electrons on a finer mesh, with the empty bands raised by HSE06's shift. The index is at 633 nm, from ε∞ in a finite field, with that spectrum's dispersion. A defect's absorption can pull a cell's index below √ε∞.", "check_against_measurements": {"summary": "Against measurements on deposited films, at their measured densities, this method's mean error, and its root-mean-square error in a change, were: Young's modulus 15% high and 31% (9 cases, and 4 with no value); index 31% high and 76% (10 cases, and 7 with no value); dielectric constant κ 4% low and 23% (13 cases, and 1 with no value). Over amorphous materials of all sorts, they were 1% high and 2% for 50 bond lengths, and 1% high and 13% for 53 coordination numbers. The index did no better than predicting no change. No formation energy or thermal conductivity was compared.", "properties": {"Young's modulus": {"bar": "missed, with an error in a change of 31%, against a bar of 22% and 143% for predicting no change", "least_change_taken_as_resolved": "37%"}, "dielectric constant κ": {"bar": "missed, with an error in a change of 23%, against a bar of 15% and 40% for predicting no change", "least_change_taken_as_resolved": "27%"}, "mean bond length": {"bar": "missed, with an error in a change of 2.7% among films, against a bar of 2% and 22% for predicting no change", "least_change_taken_as_resolved": "4%"}, "mean coordination number": {"bar": "missed, with an error in a change of 13% (15% among films), against a bar of 10% and 69% for predicting no change", "least_change_taken_as_resolved": "17%"}}, "failed": {"refractive index": "an error in a change of 76%, against a bar of 3.5% and 18% for predicting no change"}}, "atoms_in_the_cell": {"H": 20, "N": 16, "Si": 76}, "density_g_per_cm3": 2.015, "youngs_modulus_gpa": 89.184, "mean_coordination": 3.783, "mean_bond_length_angstrom": 2.192, "formation_energy_ev_per_atom": -0.05, "pressure_gpa": -1.585, "static_dielectric_constant": 10.664, "refractive_index": 3.286, "bulk_modulus_gpa": 51.554, "shear_modulus_gpa": 36.802, "electronic_dielectric_constant": 8.667, "hse06_gap_between_levels_at_gamma_ev": 0.939, "failures": [], "structure_from_the_learned_potential": {"cubic_cell_side_angstrom": 12.515, "positions_angstrom": {"H": [[11.996, 9.22, 4.726], [0.026, 8.596, 10.572], [11.001, 9.276, 1.661], [4.304, 3.384, 3.703], [3.589, 9.348, 5.665], [2.234, 6.177, 1.875], [11.619, 2.218, 1.957], [2.509, 12.269, 4.808], [11.362, 6.807, 4.009], [9.862, 11.747, 2.453], [1.37, 10.284, 8.179], [11.753, 10.42, 11.594], [12.21, 12.501, 6.584], [2.982, 7.816, 2.508], [0.502, 2.831, 3.82], [4.405, 9.657, 2.97], [10.633, 11.174, 4.929], [3.823, 6.532, 12.1], [0.768, 7.52, 5.09], [1.463, 10.707, 11.997]], "N": [[11.9, 3.573, 11.635], [9.608, 5.632, 5.526], [1.845, 5.044, 11.592], [4.952, 7.395, 4.21], [12.447, 5.099, 5.61], [10.241, 1.488, 11.933], [6.105, 9.769, 5.212], [3.762, 4.29, 0.991], [5.554, 2.183, 0.083], [7.819, 7.687, 4.51], [0.895, 4.033, 1.553], [8.189, 5.375, 2.995], [4.638, 4.435, 10.845], [6.542, 4.783, 0.512], [10.972, 4.342, 3.325], [9.181, 3.178, 1.585]], "Si": [[5.526, 11.924, 9.713], [0.051, 3.613, 6.536], [7.341, 10.736, 4.474], [7.177, 3.724, 9.617], [10.368, 2.453, 6.919], [4.704, 11.398, 11.857], [6.36, 5.14, 6.023], [9.342, 0.006, 11.991], [2.473, 9.731, 9.034], [6.247, 5.085, 11.275], [4.363, 6.017, 5.114], [0.32, 1.593, 9.311], [10.366, 4.203, 10.955], [8.455, 2.067, 2.754], [7.462, 6.015, 1.429], [0.719, 6.556, 6.224], [8.731, 12.476, 1.788], [11.1, 5.482, 4.618], [6.99, 2.204, 11.503], [9.459, 3.884, 8.66], [0.94, 3.887, 8.705], [12.048, 7.27, 10.109], [5.075, 7.895, 9.171], [2.797, 7.396, 9.046], [4.387, 8.181, 2.76], [6.379, 2.807, 5.582], [4.717, 10.147, 8.351], [10.155, 6.488, 11.155], [2.421, 4.727, 2.062], [11.63, 7.293, 7.797], [8.667, 9.551, 12.045], [8.475, 7.78, 8.078], [2.527, 10.986, 10.99], [11.886, 1.812, 11.468], [6.707, 11.542, 2.373], [12.261, 3.337, 2.663], [9.622, 8.701, 1.593], [8.675, 2.008, 5.226], [10.274, 9.177, 7.369], [1.294, 5.786, 10.109], [7.64, 0.057, 5.974], [8.812, 8.976, 3.849], [3.155, 4.234, 4.182], [10.643, 9.696, 5.113], [9.134, 2.811, 12.399], [4.972, 0.544, 2.798], [4.364, 1.6, 6.447], [6.184, 7.361, 11.171], [6.351, 7.117, 7.354], [9.723, 6.491, 0.867], [4.826, 3.555, 9.325], [0.944, 3.769, 12.342], [5.401, 3.61, 1.156], [6.158, 2.554, 3.172], [6.502, 10.153, 0.49], [8.105, 5.966, 4.635], [11.441, 0.512, 7.755], [2.311, 0.653, 10.045], [2.424, 2.954, 5.986], [10.418, 10.777, 11.043], [3.515, 5.093, 11.97], [4.303, 1.247, 8.87], [9.645, 4.682, 2.269], [8.36, 7.801, 10.475], [5.996, 7.921, 1.0], [7.615, 0.259, 10.317], [3.996, 12.372, 4.922], [4.655, 10.356, 5.96], [2.902, 6.387, 6.963], [6.26, 8.07, 5.177], [10.297, 11.115, 8.684], [4.289, 0.962, 0.493], [8.481, 12.464, 8.166], [3.107, 4.238, 7.816], [9.735, 5.909, 7.318], [1.944, 1.626, 12.143]]}}, "structure_relaxed_by_dft": {"cubic_cell_side_angstrom": 12.515, "positions_angstrom": {"H": [[11.999, 9.206, 4.72], [0.002, 8.661, 10.53], [11.008, 9.279, 1.667], [4.249, 3.331, 3.713], [3.567, 9.333, 5.669], [2.214, 6.176, 1.897], [11.628, 2.181, 2.034], [2.507, 12.297, 4.753], [11.355, 6.828, 4.027], [9.868, 11.748, 2.447], [1.353, 10.278, 8.221], [11.749, 10.321, 11.59], [12.203, 12.445, 6.589], [2.973, 7.853, 2.455], [0.507, 2.867, 3.893], [4.436, 9.679, 2.948], [10.637, 11.165, 4.89], [3.852, 6.545, 12.098], [0.753, 7.552, 5.141], [1.488, 10.753, 12.031]], "N": [[11.912, 3.564, 11.64], [9.602, 5.63, 5.536], [1.843, 5.065, 11.624], [4.924, 7.408, 4.196], [12.44, 5.105, 5.626], [10.267, 1.494, 11.944], [6.098, 9.764, 5.193], [3.784, 4.322, 1.018], [5.572, 2.201, 0.084], [7.811, 7.678, 4.509], [0.924, 3.983, 1.576], [8.201, 5.391, 2.985], [4.64, 4.426, 10.858], [6.555, 4.8, 0.492], [10.979, 4.359, 3.322], [9.196, 3.19, 1.574]], "Si": [[5.546, 11.909, 9.688], [0.074, 3.62, 6.556], [7.371, 10.729, 4.483], [7.196, 3.73, 9.625], [10.371, 2.426, 6.909], [4.727, 11.409, 11.841], [6.326, 5.147, 5.986], [9.387, 12.515, 11.984], [2.467, 9.713, 9.054], [6.251, 5.104, 11.25], [4.337, 6.033, 5.115], [0.336, 1.582, 9.297], [10.391, 4.211, 10.956], [8.439, 2.08, 2.75], [7.473, 6.032, 1.418], [0.706, 6.566, 6.255], [8.748, 12.484, 1.777], [11.099, 5.492, 4.623], [6.998, 2.184, 11.497], [9.485, 3.871, 8.668], [0.955, 3.891, 8.716], [12.047, 7.306, 10.128], [5.051, 7.884, 9.135], [2.77, 7.384, 9.066], [4.378, 8.201, 2.741], [6.35, 2.838, 5.584], [4.71, 10.142, 8.334], [10.142, 6.501, 11.14], [2.429, 4.727, 2.091], [11.603, 7.285, 7.82], [8.66, 9.526, 12.04], [8.461, 7.774, 8.057], [2.541, 10.986, 11.001], [11.924, 1.788, 11.491], [6.729, 11.559, 2.386], [12.273, 3.327, 2.705], [9.629, 8.702, 1.592], [8.615, 2.027, 5.256], [10.253, 9.175, 7.337], [1.262, 5.786, 10.138], [7.548, 0.041, 5.987], [8.799, 8.969, 3.83], [3.146, 4.224, 4.214], [10.64, 9.687, 5.078], [9.146, 2.815, 12.387], [4.984, 0.559, 2.78], [4.381, 1.566, 6.43], [6.158, 7.372, 11.141], [6.335, 7.1, 7.325], [9.729, 6.503, 0.853], [4.818, 3.559, 9.327], [0.955, 3.767, 12.358], [5.417, 3.632, 1.156], [6.147, 2.587, 3.172], [6.518, 10.155, 0.506], [8.104, 5.964, 4.637], [11.446, 0.471, 7.761], [2.326, 0.641, 10.023], [2.43, 2.935, 6.021], [10.43, 10.746, 11.058], [3.524, 5.106, 11.98], [4.326, 1.254, 8.867], [9.658, 4.694, 2.25], [8.336, 7.786, 10.453], [5.982, 7.914, 0.971], [7.643, 0.238, 10.344], [3.998, 12.367, 4.89], [4.64, 10.35, 5.938], [2.888, 6.375, 6.98], [6.246, 8.07, 5.159], [10.271, 11.081, 8.712], [4.303, 0.971, 0.475], [8.505, 12.493, 8.141], [3.112, 4.238, 7.831], [9.722, 5.888, 7.337], [1.989, 1.651, 12.108]]}}, "run_times": ["melt and quenches on learned NEPs in LAMMPS, and an anneal on PET-MAD-S 1.6, 6 runs (112 to 113 atoms): 3,618 to 4,423 s each on 4 vCPUs (AMD EPYC).", "r²SCAN+rVV10 relaxation in VASP, 6 runs (112 to 113 atoms): 311 to 954 s each on 16 vCPUs (AMD EPYC, Intel Xeon).", "r²SCAN response to a field in VASP, 4 runs (112 to 113 atoms): 1,121 to 1,400 s each on 16 vCPUs (AMD EPYC, Intel Xeon).", "r²SCAN+rVV10 force constants in VASP, 4 runs (112 to 113 atoms): 525 to 654 s each on 16 vCPUs (AMD EPYC, Intel Xeon).", "r²SCAN+rVV10 elastic constants in VASP, 6 runs (112 to 113 atoms): 824 to 1,446 s each on 16 vCPUs (AMD EPYC, Intel Xeon).", "HSE06 levels in VASP, 4 runs (112 to 113 atoms): 91 to 118 s each on 16 vCPUs (AMD EPYC, Intel Xeon).", "r²SCAN optical spectrum in VASP, 4 runs (112 to 113 atoms): 460 to 620 s each on 16 vCPUs (AMD EPYC, Intel Xeon).", "r²SCAN response to a field in VASP (again, by damped steps, as the Born charges had missed their sum rule) (112 atoms): 2,930 s on 16 vCPUs (AMD EPYC)."]}